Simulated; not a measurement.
{"formula": "Ti3Mn2Ir", "space_group": "P4/mmm", "property": "Bader charges", "method": {"name": "r²SCAN, with Bader's analysis of the density", "program": "our DFT code", "known_error": "In our tests on over 100 crystals, our DFT code's and VASP's mean charges of an element differed by 0.01 e in the median, and by about 0.3 e at most, in perchlorates, where our DFT code's match a calculation with all the electrons."}, "notes": ["Sites are numbered by element in the order of the structure's list, and are given only where an element's atoms differ by 0.05 e or more.", "A Bader charge is not an oxidation state: in a salt it's usually smaller, and in an alloy it also counts how the atoms share the space.", "Our own script averages the atoms' charges, and gives any maximum of the density on a bond between two like atoms of a non-metal or metalloid to those atoms.", "Electrons between the atoms, as in an electride, count as an atom's unless the density has a maximum there.", "The values leave out spin–orbit coupling.", "The remaining notes are on the crystal's structure and ground state.", "r²SCAN can give a metal moments that are too large, or that the real one lacks, and can choose the wrong order."], "values": {"mean_charges_e": {"Ti": 1.29, "Mn": -1.1, "Ir": -1.66}, "charges_of_unlike_sites_e": {"Ti1": 1.19, "Ti2": 1.33}, "mean_basin_volumes_Å3": {"Ti": 9.6, "Mn": 16.2, "Ir": 21.1}}, "structure": {"cell": {"a": 3.008, "c": 9.093}, "sites": [["Ti", "1a", 0, 0, 0], ["Ti", "2g", 0, 0, 0.3208], ["Mn", "2h", 0.5, 0.5, 0.1653], ["Ir", "1d", 0.5, 0.5, 0.5]], "relaxed_in": "r²SCAN", "starting_structure": "a calculated one from the Alexandria database"}, "ground_state": {"method": "r²SCAN", "program": "our DFT code", "energy_above_hull_meV_per_atom": 25, "magnetic_order": "ferrimagnetic"}, "run_times": {"this_property": ["Our DFT code, r²SCAN single point with Bader charges (6 atoms, 1,024 k-points, spin-polarised): 84 s on 4 vCPUs (AMD EPYC)."]}}